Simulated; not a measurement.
{"series": "Capture at the (-2/-3) level of Sb on a cation's site, in several hosts", "what_changes": "the host", "about": "These values are gathered from the members' own records, and the series may have further members that aren't given here. A pair of members is compared in the methods that have both. The methods disagree on it if two put it in opposite orders, each by more than any stated margin, and it's otherwise too close to tell if one is within that margin. Signs are counted likewise. A percentage is null where the mean size is within the margin. Agreement between methods doesn't show that they're right.", "quantities": [{"quantity": "the level above the valence band, in eV", "methods_and_checks": ["DFT, in supercells of 120 to 224 sites, with the screened hybrid HSE06, r²SCAN with 1/ε∞ of exact exchange (DD-r²SCAN), the middle-range hybrid HISS and plain r²SCAN. Each has its own band edges and its own curves, along the line between the two charges' minima. A small v is a vacancy. HSE06's levels passed their lab check, missing 55 measured ones, mostly in Si, Ge and GaN, by 0.13 eV on average (10% of the gap), while HISS's and r²SCAN's failed it. HSE06's differences within a host missed by 0.14 eV, nearly their own mean size, its only three in oxides were about 0.4 eV too shallow, and no gate oxide or silicon nitride was checked."], "members": [{"member": "Sb_Y in bixbyite Y₂O₃", "note": "It lies on site 2 of Y's 2 kinds (6 O at a mean 2.28 Å in the crystal). -3 is never the stable charge. Its own record has further notes. In Sb_Y(-3), Sb has left its site. It's outside the gap in r²SCAN.", "HSE06": 5.48, "DD-r²SCAN": 6.11, "HISS": 6.13, "r²SCAN": 4.7}, {"member": "Sb_Si in β-Si₃N₄", "note": "Its own record has further notes. In Sb_Si(-2), Sb has left its site. In Sb_Si(-3), Sb has left its site.", "HSE06": 5.15, "DD-r²SCAN": 5.86, "HISS": 5.82, "r²SCAN": 4.61}, {"member": "Sb_Hf in hafnon, HfSiO₄", "note": "-2 is never the stable charge. -3 is never the stable charge. Its own record has further notes.", "HSE06": 6.45, "DD-r²SCAN": 7.51, "HISS": 7.45, "r²SCAN": 5.61}], "agreement": {"margin": 0.03, "all methods": {"on_each_member's_sign": {"agree": 3, "disagree": 0}, "on_each_pair's_order": {"agree": 3, "disagree": 0}}, "DD-r²SCAN against HSE06": {"on_each_member's_sign": {"agree": 3, "disagree": 0}, "on_each_pair's_order": {"agree": 3, "disagree": 0}, "mean_difference": 0.8, "mean_absolute_difference_as_percent_of_the_mean_size": 14.1, "mean_absolute_difference_in_changes_between_members_as_percent_of_their_mean_size": 33.1}, "HISS against HSE06": {"on_each_member's_sign": {"agree": 3, "disagree": 0}, "on_each_pair's_order": {"agree": 3, "disagree": 0}, "mean_difference": 0.773, "mean_absolute_difference_as_percent_of_the_mean_size": 13.6, "mean_absolute_difference_in_changes_between_members_as_percent_of_their_mean_size": 26.9}, "r²SCAN against HSE06": {"on_each_member's_sign": {"agree": 3, "disagree": 0}, "on_each_pair's_order": {"agree": 3, "disagree": 0}, "mean_difference": -0.72, "mean_absolute_difference_as_percent_of_the_mean_size": 12.6, "mean_absolute_difference_in_changes_between_members_as_percent_of_their_mean_size": 23.1}}}, {"quantity": "the mean of the two charges' relaxation energies, in eV", "methods_and_checks": ["DFT, in supercells of 120 to 224 sites, with the screened hybrid HSE06, r²SCAN with 1/ε∞ of exact exchange (DD-r²SCAN), the middle-range hybrid HISS and plain r²SCAN. Each has its own band edges and its own curves, along the line between the two charges' minima. A small v is a vacancy. These missed their lab check: 20 in HSE06, mostly in GaN, were too large by 0.17 eV on average (53% of their mean), as an offset and not a factor, though changes within a host were good to 28%."], "members": [{"member": "Sb_Y in bixbyite Y₂O₃", "note": "It lies on site 2 of Y's 2 kinds (6 O at a mean 2.28 Å in the crystal). -3 is never the stable charge. Its own record has further notes. In Sb_Y(-3), Sb has left its site. HSE06's, DD-r²SCAN's, HISS's and r²SCAN's rest on an extended curve.", "HSE06": 1.87, "DD-r²SCAN": 2.03, "HISS": 2.05, "r²SCAN": 1.84}, {"member": "Sb_Si in β-Si₃N₄", "note": "Its own record has further notes. In Sb_Si(-2), Sb has left its site. In Sb_Si(-3), Sb has left its site.", "HSE06": 1.34, "DD-r²SCAN": 1.4, "HISS": 1.39, "r²SCAN": 1.3}, {"member": "Sb_Hf in hafnon, HfSiO₄", "note": "-2 is never the stable charge. -3 is never the stable charge. Its own record has further notes.", "HSE06": 2.11, "DD-r²SCAN": 2.26, "HISS": 2.31, "r²SCAN": 1.9}], "agreement": {"margin": 0.03, "all methods": {"on_each_member's_sign": {"agree": 3, "disagree": 0}, "on_each_pair's_order": {"agree": 3, "disagree": 0}}, "DD-r²SCAN against HSE06": {"on_each_member's_sign": {"agree": 3, "disagree": 0}, "on_each_pair's_order": {"agree": 3, "disagree": 0}, "mean_difference": 0.123, "mean_absolute_difference_as_percent_of_the_mean_size": 7.0, "mean_absolute_difference_in_changes_between_members_as_percent_of_their_mean_size": 13.0}, "HISS against HSE06": {"on_each_member's_sign": {"agree": 3, "disagree": 0}, "on_each_pair's_order": {"agree": 3, "disagree": 0}, "mean_difference": 0.143, "mean_absolute_difference_as_percent_of_the_mean_size": 8.1, "mean_absolute_difference_in_changes_between_members_as_percent_of_their_mean_size": 19.5}, "r²SCAN against HSE06": {"on_each_member's_sign": {"agree": 3, "disagree": 0}, "on_each_pair's_order": {"agree": 3, "disagree": 0}, "mean_difference": -0.0933, "mean_absolute_difference_as_percent_of_the_mean_size": 5.3, "mean_absolute_difference_in_changes_between_members_as_percent_of_their_mean_size": 23.4}}}, {"quantity": "the classical barrier to capturing an electron, in eV, where the level is in the gap and the curves give one under 2.5", "methods_and_checks": ["DFT, in supercells of 120 to 224 sites, with the screened hybrid HSE06, r²SCAN with 1/ε∞ of exact exchange (DD-r²SCAN), the middle-range hybrid HISS and plain r²SCAN. Each has its own band edges and its own curves, along the line between the two charges' minima. A small v is a vacancy. These missed their lab check: half of 16 in HSE06 were 0.12 to 2.3 eV where the measured activation energy is under 0.09, so a high one doesn't show that the real capture is slow."], "members": [{"member": "Sb_Y in bixbyite Y₂O₃", "note": "It lies on site 2 of Y's 2 kinds (6 O at a mean 2.28 Å in the crystal). -3 is never the stable charge. Its own record has further notes. In Sb_Y(-3), Sb has left its site."}, {"member": "Sb_Si in β-Si₃N₄", "note": "Its own record has further notes. In Sb_Si(-2), Sb has left its site. In Sb_Si(-3), Sb has left its site.", "DD-r²SCAN": 0.01, "HISS": 0.06}, {"member": "Sb_Hf in hafnon, HfSiO₄", "note": "-2 is never the stable charge. -3 is never the stable charge. Its own record has further notes."}]}]}